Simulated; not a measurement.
{"formula": "Y2AgHg", "space_group": "Fm-3m", "property": "orbital make-up of the electronic states", "method": {"name": "r²SCAN, with Löwdin's projections of the states", "program": "our DFT code", "known_error": "In our tests on 61 crystals, our DFT code and VASP agreed within 0.05 eV on a centre and 1 point on a share nine times in ten, but another choice of orbitals often changes a share by 10 to 60% of itself, and typically moves a centre by 0.1 eV, or by 0.3 for an early metal's d and 0.7 for a metal's p."}, "notes": ["Our DFT code projects the states on free atoms' orbitals, made orthogonal by Löwdin's method, and our own script averages over energy, so counts and shares are approximate.", "A shell's centre is the mean energy of the middle 80% of its filled states, over all its element's atoms, and its marks are the means around their 10% and 90% points. Its count includes its share of the bonds, so a formally empty shell has one too.", "Energies are from the Fermi level, and states are counted down to −12 eV, or −17 for Y 4d and Hg 5d. A shell may have gaps between its marks, so its centre is a mean and needn't be a level. Weight in a distant band can pull a mark far out, and the centre too.", "Densities of states are of both spins, and are converged to about 5%, except beside narrow peaks and in dips. Those at the Fermi level are averaged over about 0.1 eV, so beside a steep edge they take in its tail.", "The rest of the states lies in shells that aren't named, such as most elements' outer s, or in no orbital, as between the atoms. Most metals' empty p shells aren't projected on, so their neighbours' counts and shares take in part of that weight.", "The d shell of Y is wide enough to take in part of the neighbours' states, so its weight in the filled states and at the Fermi level can be too high.", "These states are calculated without spin–orbit coupling, which would split Hg 5d."], "values": {"filled_shells": {"Y 4d": {"electrons_per_atom": 2.2, "centre_eV": -1.93, "lower_mark_eV": -5.9, "upper_mark_eV": -0.3}, "Ag 4d": {"electrons_per_atom": 9.7, "centre_eV": -5.11, "lower_mark_eV": -5.3, "upper_mark_eV": -4.8}, "Hg 5d": {"electrons_per_atom": 9.8, "centre_eV": -7.73, "lower_mark_eV": -7.8, "upper_mark_eV": -7.6}}, "states_at_the_fermi_level_per_eV_per_atom": 0.75, "mean_states_per_eV_per_atom_in_ranges_from_the_fermi_level": {"−1.5 to 0 eV": 0.66, "−0.3 to 0 eV": 0.67, "0 to 0.3 eV": 0.58, "0 to 1.5 eV": 0.84}, "shares_at_the_fermi_level_percent": {"Y 4d": 67, "Ag 4d": 3, "Hg 5d": 1, "the rest": 30}, "states_at_the_fermi_level_per_eV_per_atom_of_its_element": {"Y 4d": 1.0, "Ag 4d": 0.08, "Hg 5d": 0.026}}, "structure": {"cell": {"a": 7.329}, "sites": [["Y", "8c", 0.25, 0.25, 0.25], ["Ag", "4a", 0, 0, 0], ["Hg", "4b", 0.5, 0.5, 0.5]], "relaxed_in": "r²SCAN", "starting_structure": "a calculated one from the Materials Project"}, "ground_state": {"method": "r²SCAN", "program": "our DFT code", "energy_above_hull_meV_per_atom": 0, "magnetic_order": "none"}, "notes_on_the_results": {"notes": ["Within 1.5 eV of the Fermi level the density of states, per eV and atom and averaged over about 0.1 eV, is highest (1.93) at +0.50 eV. It stays above half of that from +0.38 to +0.62 eV. Within 1.5 eV of the Fermi level it is lowest (0.11) at +0.90 eV."]}, "run_times": {"this_property": ["Our DFT code, r²SCAN single point with density of states (4 atoms, 9×9×9 k-mesh, 16×16×16 k-mesh for the density of states): 15 s on 4 vCPUs (Intel Xeon)."]}}